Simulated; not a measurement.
{"material": "amorphous Si₀.₉Zr₀.₁O₂ on monolayer WS₂", "family": "amorphous insulators on monolayer channels", "design": {"channel": "WS2", "host": "Si", "guest": "Zr", "share": 0.1, "nitrogen": 0}, "what": "one periodic stack of amorphous Si₀.₉Zr₀.₁O₂ and monolayer WS₂, with two interfaces", "formula": "W12Zr4H8O86S24Si37", "method": "A stack is periodic, with one perfect trigonal prismatic sheet of 12 formula units between the two faces of a film of the insulator. The film was melted and quenched alone by the learned potential PET-MAD, with every mass set to 25 u, and four hydrogens on each face, which extra anions balance (two H₂O in an oxide). Restraints kept it within 21 Å, the anions apart, and each hydrogen on an anion near its face. That potential, with D3's dispersion, laid the sheet on the film and set the stack's height. Then r²SCAN+rVV10 relaxed its atoms for up to about eight steps at Γ, and r²SCAN at one other k-point lined up the sheet and the film's middle by the potentials at their atoms. The insulator's edges are medians over 6 cells of the glass alone, which PET-MAD quenched and r²SCAN relaxed. They are from PBE0 with 1/ε∞ of exact exchange, in one snapshot of PET-MAD's zero-point and 300 K vibrations. The sheet is cut from the 2H crystal, as r²SCAN+rVV10 relaxes that. Its edges are the free sheet's in HSE06, each moved as spin–orbit coupling moves r²SCAN's. The code is our DFT code, but for the crystal, the spin–orbit shifts and the glass's ε∞, which are VASP's.", "check_against_measurements": {"summary": "This method failed its check, against 20 barriers for holes by photoemission on MoS₂ and WS₂ of one or more layers. A change of insulator was 1.31 eV off (root mean square), where 0.5 was allowed and predicting no change gives 1.28. The values were 1.0 eV off, and the worst, one each of TiO₂ and ZnO, 2.5 eV. Three changes of channel on silica were 0.95 eV off, against 0.57. Six conduction edges by internal photoemission were from 0.4 eV too low to 1.4 eV too high. These figures are from before hydrogen was tethered to the anions in the melt. The channel's gap, which the barrier for electrons subtracts, is unchecked, as are the density, the permittivity and the bonds.", "properties": {}}, "caveats": ["The barriers rest on the dipoles of the film's faces, which the potential and the assumed amount of hydrogen set, and the standard errors leave that out. The potential feels no long-range field, and nothing keeps a film unpolarised. So a stack's barriers are for the film's middle, between faces whose own can differ by 2 eV. An insulator that is grown on a sheet may meet it quite differently, and its screening of the sheet's gap isn't included.", "A stack has a gap if r²SCAN gives it over 0.3 eV at its one k-point. The others are averaged in, and the mean is unsound if they are the majority.", "By our own rule, a cell is partly crystallised if its cations' strongest Bragg peak is over half a perfect crystal's. Glassy ones have 0.15 to 0.4 of it, and some lie between.", "The hybrid's gaps of these glasses can miss those of real films by about 2 eV either way. Silica's is 9.9 eV against a measured 8.9 (Afanas'ev and Stesmans, 2000).", "The quick quench leaves defects in some films, such as molecules of water, or silicon with under four anions."], "against_photoemission": "This very pair wasn't compared. In the check's SiO₂ on monolayer WS₂, the barrier for holes is 0.97 eV above one group's measured value. In the check's SiO₂ on multilayer WS₂, the insulator's conduction edge over the channel's valence edge is 0.59 eV above one group's measured value, and the barrier for holes is 0.85 eV above one group's measured value. This design may miss by another amount.", "this_stack": {"electron_barrier_ev": 3.22, "hole_barrier_ev": 4.079, "r2scan_gap_at_one_k_point_ev": 2.494}, "mean_of_all_stacks": {"electron_barrier_ev": 2.799, "hole_barrier_ev": 4.501, "percent_with_a_gap": 100.0}, "partly_crystallised": false, "strongest_bragg_peak_of_the_cations": 0.257, "closest_pair_across_without_hydrogen": {"atoms": "S–O", "angstrom": 2.92}, "hydrogens_on_no_anion": 0, "oxygens_with_two_or_more_hydrogens": 0, "silicons_with_under_four_anions": 0, "quench_ps": 14.1, "structure_from_learned_potential": {"lattice_angstrom": [[10.97, 0.0, 0.0], [-5.485, 9.5, 0.0], [0.0, 0.0, 28.33]], "sites_fractional": [["W", 0.1732, 0.6713, 0.0517], ["S", 0.8397, 0.3379, 0.9967], ["S", 0.8392, 0.3392, 0.107], ["W", 0.3388, 0.0041, 0.0519], ["S", 0.0063, 0.6709, 0.9963], ["S", 0.0066, 0.6732, 0.1054], ["W", 0.1723, 0.1709, 0.0521], ["S", 0.8386, 0.838, 0.9964], ["S", 0.8395, 0.838, 0.1066], ["W", 0.3388, 0.504, 0.0525], ["S", 0.0065, 0.1721, 0.9971], ["S", 0.0055, 0.1713, 0.1071], ["W", 0.5059, 0.8381, 0.0519], ["S", 0.1726, 0.5037, 0.9976], ["S", 0.1718, 0.505, 0.1073], ["W", 0.5055, 0.338, 0.0523], ["S", 0.1726, 0.0051, 0.9969], ["S", 0.1719, 0.0039, 0.1068], ["W", 0.6723, 0.6711, 0.0518], ["S", 0.3388, 0.3374, 0.9974], ["S", 0.3387, 0.3374, 0.1075], ["W", 0.8386, 0.0046, 0.0518], ["S", 0.5045, 0.6702, 0.9971], ["S", 0.5058, 0.6714, 0.1071], ["W", 0.673, 0.1713, 0.052], ["S", 0.3391, 0.8379, 0.9967], ["S", 0.3388, 0.8379, 0.1069], ["W", 0.8388, 0.5042, 0.0515], ["S", 0.5061, 0.1718, 0.9973], ["S", 0.5055, 0.1711, 0.107], ["W", 0.0056, 0.8387, 0.0512], ["S", 0.6714, 0.5036, 0.9969], ["S", 0.6734, 0.5052, 0.1069], ["W", 0.0052, 0.3379, 0.0522], ["S", 0.6724, 0.0048, 0.9967], ["S", 0.6723, 0.0048, 0.1071], ["Si", 0.0779, 0.3535, 0.595], ["O", 0.8226, 0.9842, 0.8037], ["Si", 0.2822, 0.3219, 0.5423], ["Si", 0.2169, 0.5153, 0.8684], ["O", 0.8133, 0.9234, 0.5881], ["Si", 0.9079, 0.8658, 0.6931], ["O", 0.5082, 0.6266, 0.3294], ["O", 0.5799, 0.8721, 0.2914], ["O", 0.9849, 0.0083, 0.6615], ["O", 0.3063, 0.6781, 0.8505], ["O", 0.4303, 0.6574, 0.774], ["O", 0.9514, 0.0212, 0.4561], ["O", 0.1119, 0.6511, 0.6563], ["Si", 0.5932, 0.1084, 0.5417], ["Si", 0.7696, 0.3829, 0.7194], ["O", 0.7181, 0.369, 0.7739], ["O", 0.4523, 0.2788, 0.2816], ["O", 0.4322, 0.8059, 0.3716], ["O", 0.7104, 0.2294, 0.6967], ["O", 0.7203, 0.155, 0.8129], ["O", 0.6955, 0.4582, 0.6919], ["Si", 0.6995, 0.4941, 0.636], ["O", 0.1943, 0.6364, 0.4201], ["Si", 0.1599, 0.9078, 0.5746], ["Si", 0.6338, 0.291, 0.3781], ["O", 0.3192, 0.122, 0.459], ["Si", 0.994, 0.6752, 0.631], ["Si", 0.5994, 0.7084, 0.4456], ["O", 0.2608, 0.9753, 0.7187], ["O", 0.7265, 0.2638, 0.5348], ["Si", 0.4739, 0.1473, 0.2918], ["O", 0.8941, 0.1884, 0.5016], ["Zr", 0.0958, 0.7766, 0.408], ["Si", 0.3633, 0.1636, 0.8487], ["O", 0.6603, 0.9902, 0.7367], ["Si", 0.0063, 0.5895, 0.251], ["Si", 0.3456, 0.0153, 0.6688], ["O", 0.1402, 0.8768, 0.3496], ["O", 0.4092, 0.1815, 0.658], ["O", 0.3262, 0.8324, 0.777], ["O", 0.8041, 0.334, 0.3691], ["O", 0.0875, 0.1576, 0.7826], ["Zr", 0.4239, 0.4181, 0.321], ["O", 0.3224, 0.2787, 0.8325], ["Si", 0.0821, 0.5129, 0.6857], ["O", 0.2372, 0.4159, 0.5748], ["O", 0.0461, 0.7431, 0.5794], ["Zr", 0.434, 0.3391, 0.4439], ["Si", 0.8344, 0.4862, 0.3425], ["O", 0.0086, 0.9342, 0.8397], ["Si", 0.1862, 0.5002, 0.2944], ["Si", 0.8862, 0.3281, 0.5162], ["Si", 0.6211, 0.2208, 0.8], ["Si", 0.4503, 0.2286, 0.6035], ["O", 0.9359, 0.5692, 0.1994], ["O", 0.15, 0.2202, 0.5082], ["O", 0.8744, 0.5146, 0.2884], ["O", 0.0729, 0.9901, 0.5743], ["O", 0.0889, 0.4483, 0.3412], ["O", 0.5375, 0.5494, 0.4305], ["O", 0.0877, 0.5014, 0.2508], ["O", 0.3346, 0.995, 0.285], ["O", 0.469, 0.7416, 0.4558], ["O", 0.5094, 0.0537, 0.4923], ["Si", 0.972, 0.9947, 0.7927], ["Si", 0.3383, 0.983, 0.7682], ["O", 0.9284, 0.428, 0.4702], ["Si", 0.9731, 0.0281, 0.6052], ["O", 0.6683, 0.4411, 0.3489], ["Si", 0.6394, 0.0626, 0.6897], ["O", 0.6609, 0.6152, 0.6285], ["O", 0.0857, 0.9792, 0.2712], ["Si", 0.8464, 0.8568, 0.4497], ["Si", 0.3539, 0.5447, 0.732], ["Si", 0.4033, 0.7628, 0.8059], ["O", 0.3525, 0.3181, 0.3789], ["O", 0.3161, 0.4865, 0.9042], ["O", 0.5882, 0.1381, 0.2572], ["O", 0.2813, 0.0282, 0.8136], ["O", 0.5565, 0.8862, 0.8226], ["O", 0.3204, 0.2291, 0.5778], ["O", 0.0695, 0.3958, 0.6486], ["O", 0.5284, 0.1572, 0.3471], ["O", 0.3071, 0.6653, 0.2978], ["O", 0.1011, 0.7528, 0.2657], ["O", 0.7261, 0.8179, 0.4081], ["Si", 0.2208, 0.305, 0.7981], ["Si", 0.3616, 0.7627, 0.4228], ["O", 0.7201, 0.7665, 0.4887], ["O", 0.2576, 0.4036, 0.2871], ["O", 0.0088, 0.1855, 0.5953], ["O", 0.5607, 0.785, 0.6253], ["O", 0.8535, 0.5286, 0.6191], ["O", 0.9565, 0.7989, 0.4418], ["O", 0.465, 0.5869, 0.6896], ["Si", 0.6775, 0.9348, 0.6032], ["O", 0.3072, 0.3886, 0.7513], ["O", 0.9943, 0.403, 0.5599], ["O", 0.1709, 0.4013, 0.8263], ["O", 0.9619, 0.9022, 0.7469], ["O", 0.9398, 0.4628, 0.7165], ["O", 0.486, 0.1181, 0.5783], ["Si", 0.1668, 0.9026, 0.2927], ["O", 0.3099, 0.8788, 0.4406], ["O", 0.5924, 0.3742, 0.6015], ["O", 0.2144, 0.5517, 0.719], ["O", 0.623, 0.9863, 0.5592], ["Si", 0.4627, 0.7446, 0.3222], ["O", 0.3204, 0.1171, 0.9031], ["O", 0.245, 0.9285, 0.5259], ["O", 0.5012, 0.1101, 0.7634], ["O", 0.953, 0.5941, 0.3782], ["Si", 0.0182, 0.1795, 0.4743], ["O", 0.7246, 0.0487, 0.6457], ["O", 0.4121, 0.4057, 0.5078], ["O", 0.5345, 0.2316, 0.8444], ["O", 0.5944, 0.3013, 0.4306], ["O", 0.7374, 0.798, 0.6942], ["Zr", 0.0242, 0.4314, 0.408], ["O", 0.2473, 0.9366, 0.6238], ["O", 0.9506, 0.7594, 0.6684], ["O", 0.0678, 0.2891, 0.43], ["O", 0.0722, 0.4919, 0.8927], ["Si", 0.691, 0.0036, 0.793], ["Si", 0.6039, 0.6963, 0.6606], ["Si", 0.3484, 0.0075, 0.4814], ["O", 0.474, 0.9834, 0.675], ["H", 0.5711, 0.9507, 0.2807], ["H", 0.1196, 0.0763, 0.2786], ["H", 0.8996, 0.6299, 0.1911], ["H", 0.6729, 0.2244, 0.25], ["H", 0.3975, 0.1382, 0.9242], ["H", 0.0735, 0.5749, 0.9042], ["H", 0.9417, 0.9128, 0.8647], ["H", 0.3832, 0.565, 0.9228]]}, "structure_after_r2scan": {"lattice_angstrom": [[10.97, 0.0, 0.0], [-5.485, 9.5, 0.0], [0.0, 0.0, 28.33]], "sites_fractional": [["W", 0.1754, 0.683, 0.0528], ["S", 0.8416, 0.3491, 0.9974], ["S", 0.841, 0.3495, 0.1084], ["W", 0.3405, 0.0155, 0.0531], ["S", 0.0083, 0.6826, 0.9971], ["S", 0.0086, 0.6848, 0.1069], ["W", 0.1746, 0.1827, 0.0533], ["S", 0.8405, 0.8495, 0.9972], ["S", 0.8413, 0.8493, 0.1081], ["W", 0.3409, 0.5154, 0.0535], ["S", 0.0085, 0.1832, 0.9976], ["S", 0.0074, 0.1825, 0.1085], ["W", 0.5078, 0.8497, 0.053], ["S", 0.1748, 0.5158, 0.9982], ["S", 0.1742, 0.5163, 0.1087], ["W", 0.5078, 0.3496, 0.0534], ["S", 0.1741, 0.0165, 0.9977], ["S", 0.1737, 0.0152, 0.1085], ["W", 0.6747, 0.6825, 0.0528], ["S", 0.3413, 0.3488, 0.9981], ["S", 0.3411, 0.3491, 0.109], ["W", 0.8411, 0.0161, 0.0528], ["S", 0.5071, 0.6821, 0.9978], ["S", 0.5084, 0.683, 0.1084], ["W", 0.6752, 0.1827, 0.053], ["S", 0.3414, 0.8497, 0.9974], ["S", 0.3413, 0.8494, 0.1084], ["W", 0.8411, 0.5156, 0.0526], ["S", 0.5081, 0.1831, 0.9981], ["S", 0.5079, 0.1821, 0.1085], ["W", 0.0077, 0.8502, 0.0523], ["S", 0.6739, 0.5153, 0.9976], ["S", 0.6755, 0.5167, 0.1084], ["W", 0.0077, 0.3494, 0.0531], ["S", 0.6746, 0.0161, 0.9975], ["S", 0.6747, 0.016, 0.1084], ["Si", 0.0796, 0.3536, 0.5951], ["O", 0.8249, 0.986, 0.803], ["Si", 0.2832, 0.3227, 0.5421], ["Si", 0.214, 0.5135, 0.8668], ["O", 0.8154, 0.9257, 0.5869], ["Si", 0.9089, 0.8644, 0.6929], ["O", 0.506, 0.6217, 0.3301], ["O", 0.5757, 0.8648, 0.2911], ["O", 0.9858, 0.006, 0.6609], ["O", 0.3089, 0.6762, 0.8493], ["O", 0.4347, 0.6596, 0.7724], ["O", 0.9479, 0.0123, 0.46], ["O", 0.1134, 0.65, 0.6555], ["Si", 0.5919, 0.1076, 0.5414], ["Si", 0.7705, 0.384, 0.7188], ["O", 0.7193, 0.369, 0.7733], ["O", 0.4513, 0.2729, 0.2821], ["O", 0.4314, 0.8005, 0.3722], ["O", 0.7105, 0.2317, 0.695], ["O", 0.7211, 0.1558, 0.8127], ["O", 0.6968, 0.4607, 0.6917], ["Si", 0.7008, 0.4948, 0.6358], ["O", 0.1928, 0.6278, 0.42], ["Si", 0.1601, 0.9055, 0.5744], ["Si", 0.631, 0.2846, 0.3787], ["O", 0.3162, 0.1148, 0.458], ["Si", 0.994, 0.6732, 0.6309], ["Si", 0.5971, 0.7006, 0.4458], ["O", 0.2615, 0.9727, 0.718], ["O", 0.7262, 0.2623, 0.5344], ["Si", 0.471, 0.1403, 0.2926], ["O", 0.8947, 0.1855, 0.5031], ["Zr", 0.093, 0.7683, 0.409], ["Si", 0.3632, 0.1634, 0.848], ["O", 0.6632, 0.9932, 0.7361], ["Si", 0.004, 0.5814, 0.2513], ["Si", 0.3466, 0.0139, 0.6683], ["O", 0.138, 0.8669, 0.3505], ["O", 0.4079, 0.1798, 0.6578], ["O", 0.3283, 0.8323, 0.7764], ["O", 0.8009, 0.3265, 0.3699], ["O", 0.09, 0.1573, 0.7806], ["Zr", 0.4235, 0.4133, 0.3211], ["O", 0.3226, 0.2789, 0.8318], ["Si", 0.0837, 0.5129, 0.6855], ["O", 0.2383, 0.4182, 0.5737], ["O", 0.0445, 0.7412, 0.5792], ["Zr", 0.4296, 0.3328, 0.4437], ["Si", 0.8326, 0.4793, 0.3432], ["O", 0.0127, 0.9383, 0.8392], ["Si", 0.184, 0.4934, 0.2945], ["Si", 0.8867, 0.3258, 0.5166], ["Si", 0.6214, 0.2208, 0.7995], ["Si", 0.4493, 0.2288, 0.6035], ["O", 0.9296, 0.5605, 0.2007], ["O", 0.153, 0.2209, 0.5073], ["O", 0.8744, 0.5056, 0.2895], ["O", 0.0746, 0.9892, 0.5738], ["O", 0.0859, 0.4399, 0.3413], ["O", 0.5349, 0.543, 0.4289], ["O", 0.086, 0.4936, 0.2509], ["O", 0.3311, 0.9886, 0.2861], ["O", 0.4668, 0.7338, 0.4562], ["O", 0.5087, 0.0511, 0.4919], ["Si", 0.9739, 0.9957, 0.792], ["Si", 0.3395, 0.9825, 0.7677], ["O", 0.9296, 0.4243, 0.4702], ["Si", 0.9751, 0.0277, 0.6047], ["O", 0.6664, 0.4349, 0.3495], ["Si", 0.642, 0.0647, 0.6891], ["O", 0.6657, 0.6182, 0.6274], ["O", 0.0791, 0.967, 0.2723], ["Si", 0.8433, 0.8486, 0.4512], ["Si", 0.3565, 0.545, 0.7312], ["Si", 0.4058, 0.7625, 0.805], ["O", 0.3488, 0.3122, 0.3789], ["O", 0.3063, 0.4777, 0.9031], ["O", 0.5849, 0.1285, 0.2587], ["O", 0.2819, 0.0287, 0.8126], ["O", 0.5584, 0.8867, 0.8218], ["O", 0.3193, 0.2302, 0.5782], ["O", 0.0711, 0.3951, 0.6487], ["O", 0.5245, 0.1507, 0.3481], ["O", 0.3031, 0.6588, 0.2989], ["O", 0.0999, 0.7442, 0.2665], ["O", 0.7248, 0.8134, 0.4093], ["Si", 0.2221, 0.3052, 0.7968], ["Si", 0.3594, 0.7548, 0.4231], ["O", 0.7159, 0.7545, 0.4894], ["O", 0.2577, 0.3988, 0.2872], ["O", 0.0142, 0.1862, 0.5951], ["O", 0.5631, 0.7859, 0.6249], ["O", 0.8539, 0.5262, 0.6189], ["O", 0.9532, 0.791, 0.4425], ["O", 0.4661, 0.5854, 0.6881], ["Si", 0.6795, 0.936, 0.603], ["O", 0.3104, 0.3889, 0.7502], ["O", 0.9935, 0.4015, 0.5605], ["O", 0.1706, 0.4016, 0.8239], ["O", 0.9622, 0.9005, 0.7467], ["O", 0.9409, 0.4632, 0.716], ["O", 0.4846, 0.1194, 0.5773], ["Si", 0.1633, 0.8935, 0.2935], ["O", 0.3083, 0.8708, 0.4412], ["O", 0.5912, 0.3745, 0.6019], ["O", 0.2165, 0.5521, 0.7187], ["O", 0.6221, 0.9862, 0.5594], ["Si", 0.4594, 0.7387, 0.3226], ["O", 0.3191, 0.1139, 0.9018], ["O", 0.2448, 0.9246, 0.5258], ["O", 0.5024, 0.1098, 0.7626], ["O", 0.951, 0.5856, 0.3793], ["Si", 0.016, 0.1734, 0.4751], ["O", 0.7281, 0.0501, 0.6453], ["O", 0.414, 0.4047, 0.5076], ["O", 0.5345, 0.2325, 0.8435], ["O", 0.5913, 0.2969, 0.4311], ["O", 0.7385, 0.7976, 0.6938], ["Zr", 0.021, 0.4224, 0.4078], ["O", 0.2488, 0.9345, 0.6232], ["O", 0.9513, 0.7571, 0.6685], ["O", 0.0616, 0.2776, 0.4294], ["O", 0.0702, 0.494, 0.8901], ["Si", 0.6929, 0.0051, 0.7926], ["Si", 0.6059, 0.6963, 0.6599], ["Si", 0.3469, 0.0017, 0.481], ["O", 0.4768, 0.9843, 0.6737], ["H", 0.5698, 0.9448, 0.2802], ["H", 0.1114, 0.0645, 0.2785], ["H", 0.9144, 0.634, 0.189], ["H", 0.665, 0.2123, 0.2469], ["H", 0.3954, 0.1415, 0.9238], ["H", 0.0602, 0.5757, 0.8927], ["H", 0.9436, 0.907, 0.8638], ["H", 0.3726, 0.5528, 0.9229]]}, "definitions": "The barrier for holes is the channel's valence edge less the insulator's, and that for electrons is the insulator's conduction edge less the channel's. By our own rule, the glass's valence edge passes over one filled level for every 20 anions, which in oxides usually puts it 0.2 to 0.7 eV under the highest, and with nitrogen can put it further. Its conduction edge passes over up to as many empty levels that are spread over fewer than ten atoms.", "run_times": ["r²SCAN and HSE06 on the channel in our DFT code, 2 runs (3 to 12 atoms): 22 to 28 s each on 16 vCPUs (AMD EPYC, Intel Xeon).", "melt, quench and vibrations of the glass with PET-MAD, 6 runs (114 atoms): 2,374 to 2,482 s each on 4 vCPUs (AMD EPYC).", "r²SCAN relaxation of the glass in our DFT code, 6 runs (114 atoms): 124 to 277 s each on 16 vCPUs (AMD EPYC, Intel Xeon).", "levels of the glass in our DFT code, once with HSE06 and twice with dielectric-dependent PBE0, 6 runs (114 atoms): 188 to 464 s each on 16 vCPUs (AMD EPYC, Intel Xeon).", "melt and quench of the film with PET-MAD, 16 runs (135 atoms): 1,825 to 2,632 s each on 4 vCPUs (AMD EPYC).", "relaxation of the sheet on the film with PET-MAD and D3, 16 runs (171 atoms): 343 to 940 s each on 4 vCPUs (AMD EPYC).", "r²SCAN+rVV10 relaxation of the stack in our DFT code, 16 runs (171 atoms): 66 to 147 s each on 16 vCPUs (AMD EPYC, Intel Xeon)."]}